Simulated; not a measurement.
{"formula": "Cu2Au5Al", "space_group": "Pbam", "property": "orbital make-up of the electronic states", "method": {"name": "r²SCAN, with Löwdin's projections of the states", "program": "our DFT code", "known_error": "In our tests on 61 crystals, our DFT code and VASP agreed within 0.05 eV on a centre and 1 point on a share nine times in ten, but another choice of orbitals often changes a share by 10 to 60% of itself, and typically moves a centre by 0.1 eV, or by 0.3 for an early metal's d and 0.7 for a metal's p."}, "notes": ["Our DFT code projects the states on free atoms' orbitals, made orthogonal by Löwdin's method, and our own script averages over energy, so counts and shares are approximate.", "A shell's centre is the mean energy of the middle 80% of its filled states, over all its element's atoms, and its marks are the means around their 10% and 90% points. Its count includes its share of the bonds, so a formally empty shell has one too.", "Energies are from the Fermi level, and states are counted down to −12 eV, or −17 for Al 3p. A shell may have gaps between its marks, so its centre is a mean and needn't be a level. Weight in a distant band can pull a mark far out, and the centre too.", "Densities of states are of both spins, and are converged to about 5%, except beside narrow peaks and in dips. Those at the Fermi level are averaged over about 0.1 eV, so beside a steep edge they take in its tail.", "These states are calculated without spin–orbit coupling, which would split Au 5d."], "caution": "Some of these results are doubtful; see the notes after them.", "structure": {"cell": {"a": 5.548, "b": 10.971, "c": 4.113}, "sites": [["Cu", "4g", 0.1981, 0.1325, 0], ["Au", "2b", 0, 0, 0.5], ["Au", "4g", 0.2054, 0.3897, 0], ["Au", "4h", 0.0603, 0.7356, 0.5], ["Al", "2d", 0, 0.5, 0.5]], "relaxed_in": "r²SCAN", "starting_structure": "a calculated one from the Alexandria database"}, "values": {"filled_shells": {"Cu 3d": {"electrons_per_atom": 9.8, "centre_eV": -2.52, "lower_mark_eV": -4.4, "upper_mark_eV": -1.9}, "Au 5d": {"electrons_per_atom": 9.7, "centre_eV": -4.98, "lower_mark_eV": -6.8, "upper_mark_eV": -2.8}, "Al 3p": {"electrons_per_atom": 2.6, "centre_eV": -4.71, "lower_mark_eV": -7.9, "upper_mark_eV": -0.7}}, "states_at_the_fermi_level_per_eV_per_atom": 0.28, "mean_states_per_eV_per_atom_in_ranges_from_the_fermi_level": {"−1.5 to 0 eV": 0.32, "−0.3 to 0 eV": 0.28, "0 to 0.3 eV": 0.26, "0 to 1.5 eV": 0.25}, "shares_at_the_fermi_level_percent": {"Au 5d": 19, "Al 3p": 18, "Cu 3d": 9, "the rest": 54}, "states_at_the_fermi_level_per_eV_per_atom_of_its_element": {"Cu 3d": 0.11, "Au 5d": 0.085, "Al 3p": 0.41}}, "ground_state": {"method": "r²SCAN", "program": "our DFT code", "energy_above_hull_meV_per_atom": 11, "magnetic_order": "none"}, "notes_on_the_results": {"notes": ["Within 1.5 eV of the Fermi level the density of states, per eV and atom and averaged over about 0.1 eV, is highest (0.43) at the lower end of that range. Within 1.5 eV of the Fermi level it is lowest (0.24) at +1.00 eV.", "The rest of the states lies in shells that aren't named, such as most elements' outer s, or in no orbital, as between the atoms. At the Fermi level it is so large that the named shells are a poor description. Most metals' empty p shells aren't projected on, so their neighbours' counts and shares take in part of that weight."]}, "run_times": {"this_property": ["Our DFT code, r²SCAN single point with density of states (16 atoms, 252 k-points, 1,152-point k-mesh for the density of states): 39 s on 16 vCPUs (AMD EPYC)."]}}